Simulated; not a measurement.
{"formula": "MnB2", "space_group": "Immm", "property": "orbital make-up of the electronic states", "method": {"name": "r²SCAN, with Löwdin's projections of the states", "program": "our DFT code", "known_error": "In our tests on 61 crystals, our DFT code and VASP agreed within 0.05 eV on a centre and 1 point on a share nine times in ten, but another choice of orbitals often changes a share by 10 to 60% of itself, and typically moves a centre by 0.1 eV, or by 0.3 for an early metal's d and 0.7 for a metal's p."}, "notes": ["Our DFT code projects the states on free atoms' orbitals, made orthogonal by Löwdin's method, and our own script averages over energy, so counts and shares are approximate.", "A shell's centre is the mean energy of the middle 80% of its filled states, over all its element's atoms, and its marks are the means around their 10% and 90% points. Its count includes its share of the bonds, so a formally empty shell has one too.", "Energies are from the Fermi level, and states are counted down to −12 eV, or −17 for B 2p. A shell may have gaps between its marks, so its centre is a mean and needn't be a level. Weight in a distant band can pull a mark far out, and the centre too.", "Densities of states are of both spins, and are converged to about 5%, except beside narrow peaks and in dips. Those at the Fermi level are averaged over about 0.1 eV, so beside a steep edge they take in its tail.", "The rest of the states lies in shells that aren't named, such as most elements' outer s, or in no orbital, as between the atoms. Most metals' empty p shells aren't projected on, so their neighbours' counts and shares take in part of that weight.", "The remaining notes are on the crystal's structure and ground state.", "r²SCAN can give a metal moments that are too large, or that the real one lacks, and can choose the wrong order."], "caution": "The crystal's structure or ground state is in some doubt; see the notes after the results.", "structure": {"cell": {"a": 2.779, "b": 4.913, "c": 9.673}, "sites": [["Mn", "2a", 0, 0, 0], ["Mn", "4j", 0.5, 0, 0.3689], ["B", "4h", 0, 0.1812, 0.5], ["B", "8l", 0, 0.3186, 0.3212]], "relaxed_in": "r²SCAN", "starting_structure": "a calculated one from the Open Quantum Materials Database"}, "values": {"filled_shells": {"Mn 3d": {"electrons_per_atom": 5.9, "centre_eV": -2.66, "lower_mark_eV": -6.6, "upper_mark_eV": -0.6}, "B 2p": {"electrons_per_atom": 2.5, "centre_eV": -5.8, "lower_mark_eV": -10.8, "upper_mark_eV": -2.1}}, "states_at_the_fermi_level_per_eV_per_atom": 0.17, "mean_states_per_eV_per_atom_in_ranges_from_the_fermi_level": {"−1.5 to 0 eV": 0.5, "−0.3 to 0 eV": 0.34, "0 to 0.3 eV": 0.15, "0 to 1.5 eV": 0.36}, "shares_at_the_fermi_level_percent": {"Mn 3d": 82, "B 2p": 15, "the rest": 3}, "states_at_the_fermi_level_per_eV_per_atom_of_its_element": {"Mn 3d": 0.43, "B 2p": 0.039}}, "ground_state": {"method": "r²SCAN", "program": "our DFT code", "energy_above_hull_meV_per_atom": 148, "magnetic_order": "ferromagnetic"}, "notes_on_the_results": {"notes": ["Within 1.5 eV of the Fermi level the density of states, per eV and atom and averaged over about 0.1 eV, is highest (0.78) at −1.30 eV. It stays above half of that from −2.73 to −0.73 eV, which reaches beyond those 1.5 eV. Within 1.5 eV of the Fermi level it is lowest (0.15) at +0.10 eV.", "The remaining notes are on the crystal's structure and ground state.", "Another structure of this formula, a measured one (COD 9015638) in space group P6/mmm, lies 144 meV per atom below the crystal."]}, "run_times": {"this_property": ["Our DFT code, r²SCAN single point with density of states (9 atoms, 13×13×13 k-mesh, 24×24×24 k-mesh for the density of states, spin-polarised): 70 s on 16 vCPUs (AMD EPYC)."]}}